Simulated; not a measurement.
{"formula": "LaRu4P12", "space_group": "Im-3", "property": "the elastic constants, and the bulk, shear and Young's moduli", "method": {"name": "small strains, starting from the crystal as relaxed in r²SCAN+D3", "program": "our DFT code", "run_in": "r²SCAN+D3", "as_run": ["Our DFT code strained the relaxed crystal, in r²SCAN+D3."], "in_general": "The cell is strained slightly along each independent direction, its atoms are relaxed, and the elastic constants are read from the stresses, in the ground state's own method and magnetic order. The moduli are Hill's means for a dense polycrystal at 0 K. They say how a perfect crystal gives at first, and nothing of when it yields or breaks. Our DFT code, VASP or ABINIT gives the forces and stresses, and our own scripts fit the constants to them. Outside our DFT code they also relax the atoms, and they correct VASP's stress for its cutoff."}, "notes": ["Our DFT code strained the relaxed crystal, in r²SCAN+D3."], "values": {"bulk_modulus_in_GPa": 180, "shear_modulus_in_GPa": 113, "Young's_modulus_in_GPa": 280}, "structure": {"cell": {"a": 8.046}, "sites": [["La", "2a", 0, 0, 0], ["Ru", "8c", 0.25, 0.25, 0.25], ["P", "24g", 0, 0.1439, 0.3584]], "relaxed_in": "r²SCAN+D3", "starting_structure": "a calculated one from the Materials Project"}, "notes_on_the_results": {"notes": ["Elastic constants in GPa (atoms relaxed under strains of about 2%): C₁₁ = 326, C₁₂ = 107, C₄₄ = 115.", "A polycrystal, by Hill's mean: bulk modulus 180 GPa, shear modulus 113 GPa, Young's modulus 280 GPa, Poisson's ratio 0.24."]}, "run_times": {"this_calculation": ["Our DFT code, r²SCAN+D3 relaxation in a fixed cell for the elastic constants, 2 runs (17 atoms, 10×10×10 k-mesh, 5 steps): 2.2 to 2.4 min each on 16 vCPUs (AMD EPYC)."]}}